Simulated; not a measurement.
{"formula": "Ba", "space_group": "Im-3m", "property": "relaxed structure and ground state", "method": {"name": "r²SCAN", "program": "dft", "in_general": "The crystal is relaxed with density functional theory in a plane-wave PAW code, using r²SCAN, a meta-GGA functional, with spin. DFT starts from a learned potential's guess (PET-MAD or PET-OMat) where that lies near the starting structure, and from the starting structure too where the guess goes far. A few collinear magnetic orders are tried wherever a moment survives, and the relaxation keeps the starting symmetry unless such an order lowers it. All this is at 0 K, for perfectly ordered crystals, without zero-point energy, spin–orbit coupling, a Hubbard U or long-range dispersion forces."}, "values": {"volume_Å3_per_atom": 65.05, "density_g_per_cm3": 3.51, "formation_energy_eV_per_atom": 0.0, "cohesive_energy_eV_per_atom": 2.04, "band_gap_eV": 0.0, "magnetic_order": "none"}, "structure": {"cell": {"a": 5.067}, "sites": [["Ba", "2a", 0, 0, 0]], "relaxed_in": "r²SCAN", "starting_structure": "a measured one from the Crystallography Open Database", "before_relaxation": {"space_group": "Im-3m", "cell": {"a": 5.025}, "sites": [["Ba", "2a", 0, 0, 0]]}}, "measured": ["Measured at 300 K: a = 5.025 Å (Wyckoff, Crystal Structures, volume 1, 1963; COD 9008529). The relaxed volume is 2.5% larger."], "notes_on_the_results": {"notes": ["Relaxed Ba: space group Im-3m, 1 atom in the primitive cell, 65.05 Å³ per atom, 3.51 g/cm³", "Neighbours: Ba has 14 Ba (8 at 4.39 and 6 at 5.07 Å).", "Formation energy: 0.000 eV per atom, from bcc Ba (space group Im-3m).", "Magnetism: no moments survive from a start with parallel spins.", "Band gap (r²SCAN): none, so it is a metal. The density of states at the Fermi level, averaged over about 0.1 eV, is 1.16 per eV per atom."]}, "run_times": {"this_calculation": ["r²SCAN single point (1 atom, 6×6×6 k-mesh, spin-polarised): 3 s on 4 vCPUs (Intel Xeon).", "r²SCAN relaxation, 2 runs (1 atom): 9 s (15×15×15 k-mesh, 4 steps) and 10 s (12×12×12 k-mesh, 6 steps) on 4 vCPUs (Intel Xeon).", "r²SCAN single point with band energies (1 atom, 9×9×9 k-mesh, bands at 132 k-points): 4 s on 4 vCPUs (Intel Xeon).", "Together these used 1.7 vCPU-minutes."]}}